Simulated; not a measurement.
{"formula": "LaV(PO4)2", "space_group": "C2", "property": "surface energy and band edges", "of": {"face": "(1 0 0)", "termination": "O, with O at 0.49 Å beneath it as cut"}, "method": {"name": "r²SCAN+U (U = 1 eV on V) on a slab, with HSE06 for the band edges that are marked so", "program": "dft", "known_error": "Magnets with a gap are untested, and on ten faces of other crystals ionisation energies were on average 0.8 eV too low in r²SCAN and 0.4 eV off in HSE06, and up to 1.7 and 1.1 too low. No slab in those tests had a U."}, "notes": ["The slab was started in the crystal's magnetic order, and no other was tried at the face.", "The band edges are the crystal's own, and leave out the face's states in the gap.", "The moments are sizes, for each element's outermost atoms, however deep those lie. Each is within a sphere whose radius is about 0.4 of its atom's shortest bond, so a change in that bond at the face changes the value by that alone.", "The cut isn't flat, but goes round some atoms.", "The cut breaks 5.2 La–O (2.54 Å) and 5.2 V–O (1.92 Å) bonds per nm², for the two new faces together.", "The slab is bare and stoichiometric. A learned potential (PET-OMat) chose its cut and starting positions, from which r²SCAN+U relaxed it, with its middle held. A reconstruction may have been missed.", "The remaining notes are on the crystal's structure and ground state.", "In our tests on oxides, the gap in r²SCAN with a U missed measured ones by 0.5 eV on average, and was about as often too wide as too narrow.", "r²SCAN+U can choose the wrong magnetic order, or give one to a crystal that really has none."], "caution": "Some of these results are doubtful; see the notes after them.", "structure": {"cell": {"a": 7.942, "b": 5.236, "c": 7.281, "beta": 93.92}, "sites": [["La", "2a", 0, 0, 0], ["V", "2b", 0, 0.9639, 0.5], ["P", "4c", 0.1313, 0.4598, 0.2787], ["O", "4c", 0.0088, 0.2313, 0.2969], ["O", "4c", 0.0345, 0.7161, 0.2805], ["O", "4c", 0.1997, 0.4249, 0.087], ["O", "4c", 0.2385, 0.9528, 0.5599]], "relaxed_in": "r²SCAN+U (U = 1 eV on V)", "starting_structure": "a calculated one from the Alexandria database", "slab": {"atoms": 120, "thickness_A": 19.8, "surface_cell": {"a": 8.97, "b": 8.97, "gamma": 108.6}}}, "values": {"surface_energy_J_per_m2": 1.04, "ionisation_energy_eV": 7.41, "electron_affinity_eV": 5.68, "ionisation_energy_hse06_eV": 8.42, "electron_affinity_hse06_eV": 4.97, "gap_at_face_eV": 1.57, "empty_surface_states_below_conduction_bottom_eV": 0.16, "tensile_surface_stress_averaged_over_directions_N_per_m": 1.5, "outer_atoms_move_out_from_slab_middle_A": {"O": 0.08}, "moment_within_spheres_of_topmost_atoms_μB": {"V": 1.5}, "their_moment_within_spheres_in_the_crystal_μB": {"V": 1.51}}, "ground_state": {"method": "r²SCAN+U", "program": "dft", "energy_above_hull_meV_per_atom": 22, "magnetic_order": "antiferromagnetic"}, "notes_on_the_results": {"notes": ["In HSE06 the crystal and the slab may have their open shells in different states, so its band edges are less sure.", "In the slab's middle, the orbitals that have a U started from the crystal's own filling. Near its faces they went on from a thinner slab's, which had started from that too. The free atoms were slightly shaken. Some or all of the outer V ions ended in another filling than the crystal's. The outer ions' other fillings weren't searched, and one may lie lower."]}, "run_times": {"this_property": ["The learned potential PET-OMat, first guess at the structure, which DFT may not use (24 atoms): 14 s on 4 vCPUs (AMD EPYC).", "The learned potential PET-OMat, screening and relaxations of candidate slabs, 3 runs (at most 96 atoms): from 3.4 min (1 face) to 19 min (12 faces) on 16 vCPUs (AMD EPYC), summing to 25 min.", "r²SCAN+U relaxation in a fixed cell, 8 runs (spin-polarised): from 34 s (24 atoms, 40 k-points, 6 steps) to 9.2 min (144 atoms, 4 k-points, cell with vacuum, 9 steps) on 16 vCPUs, summing to 33 min.", "r²SCAN+U single point, 10 runs (spin-polarised): from 14 s (24 atoms, 40 k-points) to 2.9 min (120 atoms, 9 k-points, cell with vacuum) on 16 vCPUs (AMD EPYC), summing to 12 min.", "r²SCAN+U single point with band energies, 3 runs (spin-polarised): from 9 s (24 atoms, 32 k-points, bands at 1 k-point) to 6.5 min (144 atoms, 4 k-points, bands at 14 k-points, cell with vacuum) on 16 vCPUs (AMD EPYC), summing to 13 min.", "HSE06 single point (24 atoms, 32 k-points, spin-polarised): 59 s on 16 vCPUs (AMD EPYC).", "HSE06 single point (72 atoms, 4 k-points, spin-polarised, cell with vacuum): 92 min on 32 vCPUs (AMD EPYC).", "HSE06 single point, unfinished (96 atoms, 4 k-points, spin-polarised, cell with vacuum): 5.0 h on 32 vCPUs (AMD EPYC).", "Together these used 231 vCPU-hours.", "These runs were for 3 cuts of its faces together."]}}